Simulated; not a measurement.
{"formula": "Li2PaUO6", "space_group": "R-3", "property": "magnetic ground state among collinear orders", "method": {"name": "r²SCAN", "program": "dft", "known_error": "On compounds of Ce, Yb and the actinides in our tests, it told rightly whether a magnet has a net moment or is an antiferromagnet in 29 of 41, and gave moments to 30 of 43 that have no magnetic order. Its competing phases and elements may have used any of our builds. Put on one zero, their energies agreed within 0.13 meV per atom in nine of ten, but about one magnetic run in fifty ended in another state."}, "notes": ["The moments are spins alone, and a site's is that within a sphere whose radius is about 0.4 of its atom's shortest bond.", "The values with spin–orbit coupling rest on a further run, with no atom moved and the spins started along c. All the others leave it out. A small change in an actinide's spin doesn't show that the coupling matters little.", "Few compounds of Pa have been made, so a missing competing phase is likelier than usual.", "A partly filled 5f shell has several states in r²SCAN, and a calculation can end in one that is up to 0.1 eV per atom above the lowest, with another gap and another ranking of the magnetic orders.", "The moments on uranium are the spins alone, without the orbital moment, which opposes the spin and is usually as large or larger. The real moments on uranium, and their order, may be quite different, or they may vanish.", "r²SCAN puts the filled 5f levels of uranium too high and the empty ones too low, so the real gap may be much wider than r²SCAN's, as it was by 1.5 to 2 eV in our tests of three dioxides.", "With spin–orbit coupling a gap in r²SCAN is usually too narrow, so it needn't be nearer the real one than the gap without."], "caution": "Some of these results are doubtful; see the notes after them.", "structure": {"cell": {"a": 5.429, "c": 15.277}, "sites": [["Li", "6c", 0, 0, 0.2273], ["Pa", "3a", 0, 0, 0], ["U", "3b", 0, 0, 0.5], ["O", "18f", 0.0045, 0.3554, 0.7533]], "relaxed_in": "r²SCAN", "starting_structure": "a calculated one from the Alexandria database"}, "values": {"magnetic_order": "ferromagnetic", "kind_of_order_is_decided_in_this_method": false, "net_moment_μB_per_formula_unit": 1.0, "magnetisation_T": 0.09, "site_moments_μB": {"U": 0.9}, "with_spin_orbit": {"sizes_of_spin_moments_μB": {"U": 0.84}, "net_spin_moment_μB_per_formula_unit": 0.94}, "without_it_on_the_same_k_points": {"sizes_of_spin_moments_μB": {"U": 0.9}, "net_spin_moment_μB_per_formula_unit": 1.0}, "list_of_orders": [{"order": "spins opposed in none of the U–U pairs at 5.43 Å and all at 5.98 Å", "energy_meV_per_magnetic_atom": -0.1}, {"order": "parallel spins", "energy_meV_per_magnetic_atom": 0}, {"order": "spins opposed in 2/3 of the U–U pairs at 5.43 Å and 1/3 at 5.98 Å", "energy_meV_per_magnetic_atom": 0.2}, {"order": "spins opposed in 2/3 of the U–U pairs at 5.43 Å and 2/3 at 5.98 Å", "energy_meV_per_magnetic_atom": 0.2}]}, "ground_state": {"method": "r²SCAN", "program": "dft", "energy_above_hull_meV_per_atom": 22}, "notes_on_the_results": {"notes": ["By their coarse meshes of k-points, the list's energies can be several meV off.", "The lowest orders that were compared lie within 1 meV per magnetic atom of each other, so in this method the crystal would order only below about 10 K, if at all, unless other pairs of spins couple more strongly.", "The magnetic order is undecided, since the lowest states are too close to rank with confidence. One of them has opposed spins and no net moment, and the values are for another.", "No state is clearly lower than this one, of those found from five collinear starts. The list's distances and energies, per U, are from rougher runs with fewer k-points, on the structure relaxed from parallel spins. With the full k-points, and relaxed only where that promised a gain, the best other state lies 0.1 meV per U lower. That is so slight that parallel spins are shown by convention. The gap depends on the order: in r²SCAN and on the same k-points, another state, with opposed spins and no net moment, has a gap that is 0.09 eV wider. The list leaves out the state without moments, which lies at +628."]}}